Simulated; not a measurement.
{"series": "Core levels of hydroxylated Al₂O₃", "what_changes": "its form and face", "about": "These values are gathered from the members' own records, and the series may have further members that aren't given here. A pair of members is compared in the methods that have both. The methods disagree on it if two put it in opposite orders, each by more than any stated margin, and it's otherwise too close to tell if one is within that margin. Signs are counted likewise. A percentage is null where the mean size is within the margin. Agreement between methods doesn't show that they're right.", "quantities": [{"quantity": "shift from the substrate's own line, of a top atom of the substrate's anion, in eV", "methods_and_checks": ["Plane-wave PAW DFT in VASP 6.6.1, as the difference of total energies with and without a core hole, corrected on a surface for the hole's periodic images. Each functional takes the same structure, which r²SCAN+rVV10 in our DFT code relaxed, mostly from a learned potential's proposal. Each element's binding energies are tied to one measured line, so the functionals' agreement on their size shows little, and it's their changes between members that test them. The runs have a frozen core, and on our test molecules r²SCAN's 2p shifts of Al, Si, P and S were on average 6 to 7% larger than all-electron PySCF's, by up to 0.6 eV, and some metals' were off by as large a share or more. A small shift whose initial- and final-state parts nearly cancel can be off by a larger one. A member with unlike atoms of an element gives the sort that its note names. Unless the quantity names an element, that atom can be of another element from one member to the next, as the one that binds comes first. Outside metals each face has its own zero, its vacuum level, so a change of binding energy between faces includes that of their potentials, and spectra wouldn't show it as it stands. Members can differ in their site and coverage, and their own records have the known errors."], "members": [{"member": "hydroxylated α-Al₂O₃(0001), with 15.3 bridging OH per nm²", "note": "1s of O bonded to H and 2 Al", "r²SCAN": 1.65, "HSE06": 1.66, "PBEsol": 1.56}, {"member": "hydroxylated α-Al₂O₃(1-102), with 4.1 terminal OH and 4.1 bridging OH per nm²", "note": "1s of O bonded to H and Al", "r²SCAN": 0.53, "HSE06": 0.54, "PBEsol": 0.5}, {"member": "amorphous Al₂O₃ with 7.2 OH per nm²", "note": "1s of O bonded to H and 2 Al; the mean of 1 at 1.29 and 3 at 1.50 in r²SCAN", "r²SCAN": 1.45, "HSE06": 1.45, "PBEsol": 1.39}], "agreement": {"margin": 0.1, "all methods": {"on_each_member's_sign": {"agree": 3, "disagree": 0}, "on_each_pair's_order": {"agree": 3, "disagree": 0}}, "HSE06 against r²SCAN": {"on_each_member's_sign": {"agree": 3, "disagree": 0}, "on_each_pair's_order": {"agree": 3, "disagree": 0}, "mean_difference": 0.00667, "mean_absolute_difference_as_percent_of_the_mean_size": 0.6, "mean_absolute_difference_in_changes_between_members_as_percent_of_their_mean_size": 0.9}, "PBEsol against r²SCAN": {"on_each_member's_sign": {"agree": 3, "disagree": 0}, "on_each_pair's_order": {"agree": 3, "disagree": 0}, "mean_difference": -0.06, "mean_absolute_difference_as_percent_of_the_mean_size": 5.0, "mean_absolute_difference_in_changes_between_members_as_percent_of_their_mean_size": 5.4}}}, {"quantity": "shift from the substrate's own line, of a top atom of the substrate's cation, metal or semiconductor, in eV", "methods_and_checks": ["Plane-wave PAW DFT in VASP 6.6.1, as the difference of total energies with and without a core hole, corrected on a surface for the hole's periodic images. Each functional takes the same structure, which r²SCAN+rVV10 in our DFT code relaxed, mostly from a learned potential's proposal. Each element's binding energies are tied to one measured line, so the functionals' agreement on their size shows little, and it's their changes between members that test them. The runs have a frozen core, and on our test molecules r²SCAN's 2p shifts of Al, Si, P and S were on average 6 to 7% larger than all-electron PySCF's, by up to 0.6 eV, and some metals' were off by as large a share or more. A small shift whose initial- and final-state parts nearly cancel can be off by a larger one. A member with unlike atoms of an element gives the sort that its note names. Unless the quantity names an element, that atom can be of another element from one member to the next, as the one that binds comes first. Outside metals each face has its own zero, its vacuum level, so a change of binding energy between faces includes that of their potentials, and spectra wouldn't show it as it stands. Members can differ in their site and coverage, and their own records have the known errors."], "members": [{"member": "hydroxylated α-Al₂O₃(0001), with 15.3 bridging OH per nm²", "note": "2p3/2 of Al bonded to 6 O; the mean of 7 at -0.05 and 7 at 0.28 in r²SCAN", "r²SCAN": 0.12, "HSE06": 0.12, "PBEsol": 0.12}, {"member": "hydroxylated α-Al₂O₃(1-102), with 4.1 terminal OH and 4.1 bridging OH per nm²", "note": "2p3/2 of Al bonded to 6 O; only the highest 5 of the 15 such atoms", "r²SCAN": 0.22, "HSE06": 0.24, "PBEsol": 0.22}, {"member": "amorphous Al₂O₃ with 7.2 OH per nm²", "note": "2p3/2 of Al bonded to 5 O; the mean of 1 at 0.20 and 3 at 0.64 in r²SCAN", "r²SCAN": 0.53, "HSE06": 0.54, "PBEsol": 0.53}], "agreement": {"margin": 0.1, "all methods": {"on_each_member's_sign": {"agree": 3, "disagree": 0}, "on_each_pair's_order": {"agree": 2, "disagree": 0, "too_close_to_tell": 1}}, "HSE06 against r²SCAN": {"on_each_member's_sign": {"agree": 3, "disagree": 0}, "on_each_pair's_order": {"agree": 2, "disagree": 0, "too_close_to_tell": 1}, "mean_difference": 0.01, "mean_absolute_difference_as_percent_of_the_mean_size": 3.4, "mean_absolute_difference_in_changes_between_members_as_percent_of_their_mean_size": 4.9}, "PBEsol against r²SCAN": {"on_each_member's_sign": {"agree": 3, "disagree": 0}, "on_each_pair's_order": {"agree": 2, "disagree": 0, "too_close_to_tell": 1}, "mean_difference": 0.0, "mean_absolute_difference_as_percent_of_the_mean_size": 0.0, "mean_absolute_difference_in_changes_between_members_as_percent_of_their_mean_size": 0.0}}}]}